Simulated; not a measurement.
{"formula": "DyRh3Si2", "space_group": "P6/mmm", "property": "optical response and colour of a metal", "method": {"name": "r²SCAN", "program": "our DFT code", "known_error": "In our tests on 21 metals, its reflectance near 633 nm missed the measured one by 4 percentage points in the median, but by 19 to 28 in copper, TiN and AuAl₂, and in an earlier test by 38 in VN."}, "notes": ["The spectrum is that of independent particles, without local fields or spin–orbit coupling. The free electrons' damping isn't calculated, but taken as 0.1 eV. The transitions between bands are smeared by 0.1 eV, and their lifetimes, which would smooth peaks and dips, are left out.", "A reflectance is a flat surface's at normal incidence, and the colour is that of its mirror reflection in daylight. They and ε are means over polarisations. The film is free-standing and has that mean ε, and the sunlight is AM1.5G. The sphere is far smaller than the wavelength, and a value for a range is a mean over photon energy. The dip is the lowest clear local minimum from 390 to 750 nm, and its place is only rough.", "The 4f electrons of Dy are held in the core, so every transition from or to them is missing.", "The lowest plasmon is taken as the first energy at which ε₁ rises through zero with an ε₂ under 2, or under 5 if that zero is sharp. The strongest peak of energy loss can lie far higher. Over 8 eV ε₁ often grazes zero, so the plasmon can be many eV wide, and another zero could have counted. Its energy hasn't been tested against measurement.", "The remaining notes are on the crystal's structure and ground state.", "A real form can lie above another if it is made at high pressure or temperature. DFT can also misrank two forms, as r²SCAN puts rutile above anatase, and hcp Co above bcc.", "Dy is calculated as trivalent, with its 4f electrons held in the core, so their moment and levels are left out. Its PAW file is pslibrary's, regenerated with an added f projector that was set by agreement with VASP."], "values": {"unscreened_plasma_energy_of_free_electrons_eV": 5.05, "least_unscreened_plasma_energy_over_polarisations_eV": 2.84, "polarisation_of_plasmon_and_onset": "along c", "lowest_plasmon_eV": 19.17, "interband_onset_eV": null, "reflectance_percent": {"450 nm": 42, "550 nm": 66, "633 nm": 62, "650 nm": 62}, "permittivity_at_633_nm": {"ε1": 0.47, "ε2": 16}, "dip_in_reflectance": {"wavelength_nm": 420, "reflectance_percent": 36}, "interband_ε2": {"0.5 eV": 35, "0.75 eV": 35, "1 eV": 39, "1.25 eV": 22, "1.5 eV": 18, "2 eV": 17, "3 eV": 8.9, "5 eV": 6.9}, "colour_CIELAB": {"L*": 84, "a*": -8, "b*": 20, "C*": 21}, "sunlight_absorbed_by_an_opaque_piece_percent": 38, "daylight_through_a_10_nm_film_percent": 27, "width_of_hyperbolic_range_eV": 0.0, "absorption_of_a_small_sphere_in_water_um2_per_um3": {"400 to 700 nm": 21, "700 to 1350 nm": 3.7}, "mean_interband_ε2_from_800_to_2500_nm": 30}, "structure": {"cell": {"a": 5.486, "c": 3.638}, "sites": [["Dy", "1a", 0, 0, 0], ["Rh", "3g", 0.5, 0, 0.5], ["Si", "2c", "1/3", "2/3", 0]], "relaxed_in": "r²SCAN", "starting_structure": "a calculated one from the Materials Project"}, "ground_state": {"method": "r²SCAN", "program": "our DFT code", "energy_above_hull_meV_per_atom": 52, "magnetic_order_without_4f_moments": "none"}, "notes_on_the_results": {"notes": ["The free electrons' plasma energy is 5.05 eV (2.8 across c and 7.8 along c). The plasmon is given for light polarised along c, where the crystal conducts best. That polarisation's ε₁ first rises through zero at 2.89 eV, but with an ε₂ of 6.6 that is too damped to count as a plasmon. The lowest zero that is sharp, or has little loss, is the plasmon at 19.17 eV.", "Up to 8 eV, the mean ε₂ of the transitions between bands has local peaks of 19 at 2.1 eV, 10 at 3.2 eV, 8.3 at 4.7 eV and 7.8 at 7.1 eV. For light polarised along c, the ε₂ of the transitions between bands is already over 1 at 0.3 eV, the lowest energy that is looked at, so no onset is given. A clear window, in which it stays under 1 just above the plasmon, is looked for only where the plasmon lies under 5 eV.", "At 633 nm, by axis, ε is 9.1 + 21i across c and −17 + 5.3i along c. Depending on the polarisation, it reflects 50% across c and 87% along c, a contrast of 37 points.", "Between 0.5 and 5 eV, a small sphere of it in water absorbs with its most prominent peak at 2.68 eV, where its cross-section for each volume is 37 μm² per μm³ and ε is −2.8 + 5.6i for the polarisation that absorbs most. By 5 eV that cross-section has risen further, to 56. The sphere's plasmon needs ε₁ near −3.5 and a small ε₂.", "From 0.44 eV to 2.18 eV, ε₁ is negative for one polarisation and positive for another, and that is the widest of several such stretches. But to count as hyperbolic it has to be larger in size than ε₂ in both, and no such range is 0.05 eV wide. Within that stretch it comes nearest at 0.80 eV, where ε is 23 + 26i across c and −99 + 75i along c.", "The remaining notes are on the crystal's structure and ground state.", "The crystal lies 52 meV per atom above another structure of this formula, one built by analogy with a form of YRh₃Si₂, in space group Imma."]}, "run_times": {"this_property": ["Our DFT code, r²SCAN single point with independent-particle optics (6 atoms, 768 k-points, 50 empty bands): 24 min on 4 vCPUs (AMD EPYC)."]}}